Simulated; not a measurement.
{"film": "Co", "face": "Co(0001)", "precursor": "CoCp2", "co_reactants": ["H2O"], "abbreviations": {"CpH": "cyclopentadiene, C5H6", "Cp": "cyclopentadienyl, C5H5"}, "about": "A calculated cycle of thermal atomic layer deposition (ALD), in growth on one face of the film itself, so it says nothing of nucleation on another material. Its values are calculated, and use a measurement only where they say so. The precursor and the process may never have been tried, and volatility wasn't calculated. * marks an adsorbed species, (g) a gas and (s) a solid. Formulas show which atoms are joined, and no multiple bonds.", "caveat": "In rev-vdW-DF2's tests of this slab with Cl, CO and an adatom, a finer k-mesh than the energies' moved an energy of adsorption by up to 0.02 eV (1.2%), a wider cell (where the site was the same) by 0.01 eV (0.7%), and more held layers by 0.02 eV (0.9%), where the percentages are of those energies' mean size. r²SCAN+rVV10 makes the clean slab a stronger magnet than rev-vdW-DF2 does (1.80 μB an atom against 1.67), and can stand apart on it: counted from CH₄ and H₂, it puts a C atom 0.67 eV higher, against at most 0.13 on the pure metals without spin.", "series": ["Thermal ALD on Co(0001) with H2O, in which the metal's precursor changes", "Thermal ALD on Co(0001) from CoCp2, in which the co-reactant changes", "Thermal ALD from CoCp2 and H2O, in which the film or its face changes"], "conditions": "CoCp2 at 10 Pa for 2 s, then H2O at 100 Pa for 10 s, each followed by 5 s in vacuum.", "method": {"slab": "The slab was cut from the crystal at rev-vdW-DF2's lattice (a = 2.478, c = 4.003 Å), and is 6.0 Å thick, with its lowest 50% of atoms held. It's a magnet in rev-vdW-DF2, with up to 1.7 μB on an atom, and the learned potentials that proposed its structures take no spin.", "dft": "Plane-wave PAW DFT in our DFT code. Each adsorbed fragment and each step was calculated alone on a slab about 11 to 14 Å wide. Learned potentials proposed poses and paths, and rev-vdW-DF2 gave the structures and the adsorbates' harmonic vibrations. r²SCAN+rVV10, optB88-vdW and RPBE are single points on those. optB88-vdW is close kin to rev-vdW-DF2, so their agreement shows little. RPBE has no dispersion, and can leave a molecule unbound on those structures, which acts as a false barrier to its landing, so its kinetics means little for bulky precursors.", "network": "The steps were listed by rule: the loss of each ligand, the scissions of small fragments, chosen transfers of H and of ligands, and the ways to volatile products. A step outside that list may be faster. A metal complex or silane that any of our cycles doses is taken only in the pose in which it lands, even where a step makes it on the face. Some have a form that is lower by 0.2 to about 2 eV, so such a step can be far too slow. A larger ligand breaks down only by the one or two routes that a rough search with the learned potential PET-MAD found easiest, and takes H in one order. That choice matters: for one Ru precursor, adding other cycles' carbon fragments cut the growth 7 to 600 times, and the precursor's own deposition thousands of times.", "rates": "Harmonic transition-state theory, on the adsorbates' own modes less a saddle's lowest, with those under 50 cm⁻¹ raised to that, and ideal gases with their full entropy. There's no tunnelling, and equivalent paths count once. Diffusion and a molecule's landing in its adsorbed state are assumed to have no barrier. An atom joins or leaves a solid, with no barrier, as a bare adatom. On a flat face a lone one usually lies well above the solid, so the last ligand may leave more easily at a real step or island. A metal atom can also do so with one of the face's O, as at a kink, and in a further run with one halogen. Either can give etching, which may or may not be real. Where DFT's layers of a compound film's own elements, or of Al or Zn, gather into islands, atoms also pass straight between those and the solids, which can speed etching as well as growth, though a step's values are a lone adatom's. Other atoms first have to leave theirs.", "simulation": "Our own mean-field rate equations, with 15 sites a nm² and nothing fitted to measurements, ran from the clean face for up to 100 cycles. Residues can go on building up for thousands, so even a growth that isn't marked as still changing may later fall, or stop. By-products never return, one with a metal, Si or B but no C or H leaves no faster than its vapour pressure in that functional allows (where it isn't also a reactant, and the calculated solids and 100 Pa of O2 can make it up; RPBE's is often many powers of ten above the others', and can give false etching), and the face keeps its structure. In a cycle, residues stay on top and block the face, and a solid that their chemical potentials favour is only noted. The precursor was also run by itself, on the steps that all its cycles on this face share, and once more with its metal's carbides, nitrides, oxides and phosphides free to grow and one atomic layer of the film within reach. Any carbon of its own can also become graphite, with no barrier, in a third such run, and in no other. In those three its own O, and its N except on a nitride, are crowded as its other fragments are. No other solid has a surface of its own, so the model can miss the growth of an oxide that ends a real window. The cycles ended sooner only where they repeated exactly, or were very slow to integrate. Any others are marked as still changing if their deposit varied by over 5% plus 0.005 atoms a nm² in the last 30, unless they swing. A swing's mean can depend on the time steps. Bare foreign adatoms that are under 1e-20 a site name no solid, unless the face also holds islands of them, or bare carbon chains.", "crowding": "A fragment's binding weakens as in DFT's layers of it, or of one with the same two or more atoms other than H, and steeply beyond the densest, which a small cell can make too sharp for a large ligand. Any other, and NH3, is raised by the layer's spreading pressure times its van der Waals footprint, and if it's volatile by at most its binding. Any attraction in DFT's layers is left out, unless single atoms gather into islands. A gas with a calculated vapour pressure counts as volatile above 1e-4 Pa, a sharp switch that can itself start or stop the growth. Only this cycle's own layers lend their curves, so another cycle on this face may crowd the same fragment differently. A molecule that may lie on top of the layer takes almost no room, so one that evaporates slowly can pile up past a layer. A metal complex's saddle is raised as its reactants are, and any other by the mean of its two sides. There are no hydrogen bonds between unlike species, so NH3 and H2O are hindered too much. In 5678 of our rev-vdW-DF2 calculations of a fragment or a saddle in a layer of another, made after this rule was chosen, the mean rise was 0.52 eV, and 0.80 eV by this rule, whose mean error was 0.50 eV (77% of the rises' mean size). 40% of those layers were of O, CO, Cl or F, and 75% on pure metals. A full layer can jam, since a step's products need their whole size in it, which can give a false lack of growth. Growth can be very sensitive to those sizes: making one residue 7% smaller cut one cycle's a hundredfold, and giving fragments that differ only in H their own sizes, in place of one, moved some onsets by over 200 K, in several functionals alike. The model also assumes that H crowds only H, that bare metal atoms crowd only each other, that a co-reactant's own O, N, halogen, Si, B, Al or Zn species crowd only each other (but for O beside a halide or oxide precursor), and that all the rest crowd each other. In DFT's layers those groups do crowd each other. The assumption stands in for a real layer's defects and for reactions on top of it, so the groups' amounts can add up to more than a real face holds. One further run has a single group. Where a layer was calculated in two cells, and its lone fragment binds more strongly in the wider one than in the narrower, that gain is left out, as is any smaller repulsion."}, "checks_against_measurements": ["This model missed our pass mark against published processes (70% of each outcome right, and temperatures within 50 K, better than guessing their median and 75% in order). So did an earlier version, whose cases guided its changes. It ran at its own doses, on flat faces, and is fitted to no case, but wasn't built blind to any. Growth counted, self-limited or not, at any temperature that the paper tried, unless one foreign solid stayed favoured. The figures are rev-vdW-DF2's. Its new cases are too few for a pass. Of 6 processes that grew the metal, it grew it in 3, but all of those are just old cases with one more dose. In 6 that grew an oxide or a nitride, it grew no metal, but nothing else either. For 7 precursors, its temperatures of decomposition were a mean 219 K from the published ones (42% of the absolute temperature; +162 K with its sign), or 120 K (23%; +40 K) if their carbon can become graphite, against 85 K for guessing their median. Many of the published ones are only upper bounds, and one is disputed. On the old cases, which are no test of the changes, it grew the metal in 19 of the 24 that did (RPBE in 4, and rev-vdW-DF2 in 2 if every adsorbate crowds every other), and wrongly in 3 of the 11 that didn't. It was off by 78 K (16%; +58 K) in 18 lowest reported temperatures of growth, against 47 K for guessing, and by 267 K (50%; +255 K) in 8 of decomposition, or 126 K (24%; +37 K) with graphite, against 86 K. Temperatures outside 50 to 650 °C count as those ends, and without graphite 9 of the 15 precursors didn't decompose below 650 °C. Most of the processes that grew the metal burn the ligands of Ru, Rh or Ir, and none confirms the model's growth from a chloride, or of a silicide or an aluminide.", "The model also missed our pass mark on published processes for Co, Cu, Ni, Pt, W and four nitrides, with no silicide or aluminide among them. They were listed beforehand, but the model was then changed after runs on closely related cycles, and a few weren't calculated. In rev-vdW-DF2 it grew the metal in 13 of 15 that did (7 if every adsorbate crowds every other, and 4 in RPBE), though two of those were only a Cu precursor's own decomposition. The count stayed at 13 until more of nitrogen's steps were added, which made it 14, but that came after these results had been seen, so the gain is no test. It grew the metal in just 2 of 12 more that had been set aside as poorer tests. It grew a conducting nitride in 2 of 10 that did, and only from 450 °C. Of 28 that gave an oxide, another nitride or nothing, it wrongly grew the conductor in 11 (4 with that crowding), and nothing in 14. With O₂ or O₃ as the only co-reactant, all 12 processes of Co, Cu, Ni and W really gave oxides, but it gave the metal in 7. It was off by a mean 122 K (23% of the absolute temperature; +89 K with its sign) in 11 lowest reported temperatures of growth, most of all on the nitrides, against 79 K for guessing their median. In 11 temperatures of decomposition, many only bounds and none on Cu or Ni, it was off by 264 K (51%; +264 K), or 135 K (26%; +84 K) with graphite, against 66 K. Those figures count as 650 °C the 2 that didn't grow below that, and the 7 that didn't decompose (1 with graphite).", "Against the tabulated enthalpies of 26 whole reactions of 12 precursors (halides, carbonyls and RuO₄), for each molecule of precursor, the mean absolute error was 1.57 eV (47% of the mean size) in rev-vdW-DF2, 1.59 (47%) in r²SCAN+rVV10, 1.94 (57%) in optB88-vdW and 1.76 (52%) in RPBE. Every one was too far uphill in every method, so the methods' spread doesn't show this error. VASP repeated three of them in all but RPBE, and was a further 0.05 to 0.36 eV uphill (2% to 13% of the error). In rev-vdW-DF2, 93 differences between them of over 0.3 eV (5.1 on average) were 15% off, and 95% had the right sign. So rev-vdW-DF2 missed our pass mark (0.5 eV and 15%). For 3 that burn two precursors' ligands, the mean absolute error was 5.53 eV (8.9% of the mean size) in rev-vdW-DF2, 4.46 (7.1%) in r²SCAN+rVV10, 5.67 (9.1%) in optB88-vdW and 4.88 (7.8%) in RPBE. So rev-vdW-DF2 missed our pass mark (the same).", "Against 15 barriers of small molecules on Ru, Rh, Ir and NiAl, derived from measurements (three are those of functionals that match molecular beams, one of them RPBE), the mean absolute error was 0.41 eV (46% of the mean size) in rev-vdW-DF2, 0.50 (55%) in r²SCAN+rVV10, 0.35 (39%) in optB88-vdW and 0.16 (18%) in RPBE. On average rev-vdW-DF2 put the 7 from the gas 0.56 eV (77%) too low, the 5 splittings on the surface 0.29 eV (31%) too low and the 3 recombinations 0.28 eV (22%) too high. In rev-vdW-DF2, 29 differences between them of over 0.2 eV (0.87 on average) were 58% off, and 86% had the right sign. So rev-vdW-DF2 missed our pass mark (0.2 eV and 25%, with differences under 50% off and 85% right in sign). RPBE met it. Trends between faces are barely tested. No measured case had a halogen, a precursor or a large ligand, or was on Mo or a silicide.", "Against 9 binding energies of H, O and small molecules on Ru, Rh and Ir, derived from measurements, the mean absolute error was 0.33 eV (29% of the mean size) in rev-vdW-DF2, 0.49 (43%) in r²SCAN+rVV10, 0.33 (29%) in optB88-vdW and 0.29 (25%) in RPBE. In rev-vdW-DF2, all of them were too strong. RPBE's error is mostly that of NH₃ and two alkanes, which it binds too weakly or not at all. In rev-vdW-DF2, 7 differences between them of over 0.2 eV (0.61 on average) were 25% off, and 100% had the right sign. So rev-vdW-DF2 missed our pass mark (0.2 eV and 25%, with differences under 50% off and 85% right in sign). Trends between faces are barely tested. No measured case had a halogen, a precursor or a large ligand, or was on Mo or a compound."], "this_network": {"fragments": 67, "steps": {"with a saddle": 89, "with no saddle on their lowest proposed path": 2, "with an estimated top": 3}, "layers": 12}, "how_steps_are_given": "Each functional's list is the reaction energy and the barrier (electronic, in eV), and log10 of the rate constant per second at 200, 300 and 400 °C. All are for the bare face, and count from reactants that lie apart, so crowding changes them. A rate is the constant times each reactant's coverage, and a landing's is for one site at its dose's pressure. The bonds and the prefactor are rev-vdW-DF2's, and the prefactor goes with the electronic barrier at 300 °C. The lists of fastest steps rank only scissions, chosen transfers and desorption, and not additions or most other reverse steps, which may be faster.", "cycle": {"simulation": "rev-vdW-DF2's at 350 °C", "outcome": "self-limited growth", "its last cycle's balance for each Co atom, to two figures, without traces but with side reactions, which an endless supply of gas can make huge": "CoCp2(g) + 19 H2O(g) → Co(s) + 8.9 CO2(g) + 1.1 CO(g) + 24 H2(g)", "route": "One closed route along that cycle's net flows, for one unit of Co. Others run beside it, so its net reaction needn't be the balance.", "net": {"reaction": "CoCp2(g) + 20 H2O(g) → Co(s) + 10 CO2(g) + 25 H2(g)", "electronic energy, and free energy at 200, 300 and 400 °C with each gas at 1 bar, in eV": {"rev-vdW-DF2": [7.46, -3.69, -5.12, -6.62], "r²SCAN+rVV10": [9.45, -1.7, -3.13, -4.63], "optB88-vdW": [6.37, -4.78, -6.21, -7.71], "RPBE": [6.63, -4.52, -5.95, -7.45]}, "agreement": "The functionals agree on the sign at 300 °C, where they differ by up to 3.08 eV, or 60% of its mean size.", "by_other_methods": {"about": "Enthalpy at 298 K, partly from measurement. The gases and the solid's free atoms are in each method, in Gaussians, with rev-vdW-DF2's vibrations. The atoms condense by their elements' measured enthalpies of sublimation (CRC Handbook, 2000), and a compound forms from its elements in rev-vdW-DF2. It has no spin–orbit coupling, whose lowering of a heavy atom would put deposition further downhill. No rate or simulation uses it. Against the tabulated enthalpies of 12 reductions of gaseous halides and oxides by H₂, the mean absolute error was 0.46 eV (20% of the mean size) in ωB97M-V, 0.55 (23%) in ωB97M(2) and 0.35 (15%) in CCSD(T). So ωB97M-V missed our pass mark (0.5 eV and 15%). On the 26 reactions by which the slabs' methods were checked, the mean absolute error was 0.72 eV (21% of the mean size) in ωB97M-V, 0.85 (25%) in ωB97M(2) and 0.32 (9.4%) in CCSD(T). On the 3 that burn ligands, the mean absolute error was 1.68 eV (2.7% of the mean size) in ωB97M-V, 1.68 (2.7%) in ωB97M(2) and 0.32 (2.1%) in CCSD(T) (on the 1 that gave a value). No scored case had Rh or Ir. The double hybrid ωB97M(2) can break down on Ni and Co complexes: it gives 4.0 eV for Ni(CO)4 → Ni + 4 CO, over twice CCSD(T)'s 1.9. No scored case had Co.", "enthalpy_at_25_°C_eV": {"ωB97M-V": 6.4, "ωB97M(2)": 7.3}}}, "doses": [{"dose": "CoCp2", "sum": "CoCp2(g) → Co(s) + 2 CCHCC* + 4 H2(g) + 2 C*", "steps": [{"step": "CoCp2(g) → CoCp2*", "rev-vdW-DF2": [-1.39, 0.0, 3.8, 3.7, 3.7], "r²SCAN+rVV10": [-1.31, 0.0, 3.8, 3.7, 3.7], "optB88-vdW": [-1.42, 0.0, 3.8, 3.7, 3.7], "RPBE": [-0.11, 0.0, -0.6, -0.5, -0.4]}, {"step": "CoCp2* → Co(cyclo[CCHCHCHCH])(Cp)* + H*", "rev-vdW-DF2": [-1.62, 0.27, 11.1, 11.3, 11.5], "r²SCAN+rVV10": [-1.8, 0.34, 10.3, 10.6, 10.9], "optB88-vdW": [-1.44, 0.4, 9.7, 10.2, 10.5], "RPBE": [-0.49, 0.69, 6.6, 7.6, 8.3], "bonds_at_the_saddle": "C–H 1.52 Å", "log10_prefactor": 13.7}, {"step": "Co(cyclo[CCHCHCHCH])(Cp)* → Co(Cp)* + cyclo[CCHCHCHCH]*", "rev-vdW-DF2": [0.67, 0.8, 4.9, 6.3, 7.4], "r²SCAN+rVV10": [0.78, 0.78, 5.6, 7.0, 7.9], "optB88-vdW": [0.64, 0.76, 5.3, 6.7, 7.6], "RPBE": [0.47, 0.68, 6.1, 7.4, 8.3], "bonds_at_the_saddle": "Co–C 2.89 Å", "log10_prefactor": 13.3}, {"step": "Co(Cp)* → Co* + (Cp)*", "rev-vdW-DF2": [0.11, 0.52, 7.3, 8.1, 8.6], "r²SCAN+rVV10": [0.1, 0.55, 7.0, 7.9, 8.5], "optB88-vdW": [0.24, 0.66, 5.8, 6.9, 7.6], "RPBE": [0.72, 1.23, -0.3, 1.8, 3.3], "bonds_at_the_saddle": "Co–C 2.63 Å", "log10_prefactor": 12.6}, {"step": "(Cp)* → CHCHCHCHCH*", "rev-vdW-DF2": [0.26, 0.79, 4.8, 6.2, 7.1], "r²SCAN+rVV10": [0.16, 0.94, 3.3, 4.9, 6.0], "optB88-vdW": [0.36, 0.86, 4.1, 5.6, 6.6], "RPBE": [0.47, 0.93, 3.3, 4.9, 6.1], "bonds_at_the_saddle": "C–C 2.02 Å", "log10_prefactor": 13.1}, {"step": "cyclo[CCHCHCHCH]* → CHCHCHCHC*", "rev-vdW-DF2": [-0.53, 0.38, 8.8, 9.4, 9.9], "r²SCAN+rVV10": [-0.41, 0.42, 8.3, 9.0, 9.5], "optB88-vdW": [-0.5, 0.46, 7.9, 8.7, 9.3], "RPBE": [-0.4, 0.49, 7.5, 8.4, 9.0], "bonds_at_the_saddle": "C–C 1.86 Å", "log10_prefactor": 12.7}, {"step": "CHCHCHCHCH* → CHCHCHCHC* + H*", "rev-vdW-DF2": [-0.18, 0.32, 10.5, 11.0, 11.4], "r²SCAN+rVV10": [0.11, 0.69, 6.6, 7.8, 8.6], "optB88-vdW": [-0.21, 0.32, 10.5, 11.0, 11.4], "RPBE": [-0.18, 0.37, 10.0, 10.6, 11.0], "bonds_at_the_saddle": "C–H 1.63 Å", "log10_prefactor": 13.9}, {"step": "CHCHCHCHC* → CCHCHCHC* + H*", "times": "2", "rev-vdW-DF2": [-0.33, 0.26, 11.5, 11.9, 12.1], "r²SCAN+rVV10": [-0.3, 0.42, 9.8, 10.4, 10.9], "optB88-vdW": [-0.4, 0.25, 11.6, 11.9, 12.2], "RPBE": [-0.6, 0.25, 11.6, 11.9, 12.1], "bonds_at_the_saddle": "C–H 1.60 Å", "log10_prefactor": 14.1}, {"step": "CCHCHCHC* → CCHCCHC* + H*", "times": "2", "rev-vdW-DF2": [0.49, 0.98, 3.8, 5.4, 6.5], "r²SCAN+rVV10": [0.73, 1.3, 0.4, 2.6, 4.1], "optB88-vdW": [0.69, 1.2, 1.5, 3.5, 4.8], "RPBE": [1.01, 1.53, -2.0, 0.6, 2.4], "bonds_at_the_saddle": "C–H 1.63 Å", "log10_prefactor": 14.0}, {"step": "CCHCCHC* → CCHC* + CHC*", "times": "2", "rev-vdW-DF2": [0.32, 1.21, 1.0, 3.2, 4.7], "r²SCAN+rVV10": [0.24, 1.17, 1.5, 3.6, 5.1], "optB88-vdW": [0.35, 1.25, 0.6, 2.9, 4.5], "RPBE": [0.33, 1.27, 0.4, 2.7, 4.3], "bonds_at_the_saddle": "C–C 2.08 Å", "log10_prefactor": 13.8}, {"step": "CCHC* → CHC* + C*", "times": "2", "rev-vdW-DF2": [0.11, 1.08, 2.3, 4.3, 5.6], "r²SCAN+rVV10": [0.18, 1.13, 1.8, 3.8, 5.3], "optB88-vdW": [0.13, 1.1, 2.1, 4.1, 5.5], "RPBE": [0.26, 1.2, 1.0, 3.2, 4.7], "bonds_at_the_saddle": "C–C 2.02 Å", "log10_prefactor": 13.7}, {"step": "CHC* → C2* + H*", "times": "2", "rev-vdW-DF2": [0.48, 1.22, 1.7, 3.8, 5.3], "r²SCAN+rVV10": [0.34, 1.28, 1.1, 3.3, 4.9], "optB88-vdW": [0.49, 1.25, 1.4, 3.5, 5.1], "RPBE": [0.53, 1.31, 0.8, 3.1, 4.7], "bonds_at_the_saddle": "C–H 1.69 Å", "log10_prefactor": 14.6}, {"step": "CHC* + C2* → CCHCC*", "times": "2", "rev-vdW-DF2": [-0.23, 0.95, 2.9, 4.7, 5.9], "r²SCAN+rVV10": [-0.07, 1.1, 1.3, 3.3, 4.8], "optB88-vdW": [-0.24, 0.97, 2.7, 4.5, 5.8], "RPBE": [-0.28, 0.98, 2.6, 4.4, 5.7], "bonds_at_the_saddle": "C–C 1.99 Å", "log10_prefactor": 13.0}, {"step": "2 H* → H2*, with no saddle by assumption", "times": "4", "note": "Many starts of H2* fell apart as they relaxed on the learned potential PET-MAD, so the simulation lets it split and rejoin with no saddle, beside any path that has one. DFT didn't test that.", "reaction_energy_eV": {"rev-vdW-DF2": 0.81, "r²SCAN+rVV10": 0.94, "optB88-vdW": 0.78, "RPBE": 0.78}}, {"step": "H2* → H2(g)", "times": "4", "rev-vdW-DF2": [0.29, 0.29, 11.6, 12.0, 12.3], "r²SCAN+rVV10": [0.34, 0.34, 11.0, 11.6, 11.9], "optB88-vdW": [0.22, 0.22, 12.4, 12.7, 12.9], "RPBE": [0.02, 0.02, 13.0, 13.1, 13.1], "log10_prefactor": 14.6}, {"step": "Co* → Co(s)", "reaction_energy_eV": {"rev-vdW-DF2": -1.03, "r²SCAN+rVV10": -0.95, "optB88-vdW": -0.98, "RPBE": -0.94}}]}, {"dose": "H2O", "sum": "2 CCHCC* + 20 H2O(g) + 2 C* → 10 CO2(g) + 21 H2(g)", "steps": [{"step": "CCHCC* → CHC* + C2*", "times": "2", "rev-vdW-DF2": [0.23, 1.18, 1.1, 3.3, 4.8], "r²SCAN+rVV10": [0.07, 1.17, 1.2, 3.4, 4.9], "optB88-vdW": [0.24, 1.2, 0.9, 3.1, 4.6], "RPBE": [0.28, 1.25, 0.4, 2.7, 4.3], "bonds_at_the_saddle": "C–C 1.99 Å", "log10_prefactor": 13.7}, {"step": "H2O(g) → H2O*", "times": "20", "rev-vdW-DF2": [-0.44, 0.0, 5.3, 5.2, 5.2], "r²SCAN+rVV10": [-0.55, 0.0, 5.3, 5.2, 5.2], "optB88-vdW": [-0.45, 0.0, 5.3, 5.2, 5.2], "RPBE": [-0.05, 0.0, 3.3, 3.5, 3.6]}, {"step": "CHC* → CH* + C*", "times": "2", "rev-vdW-DF2": [0.49, 1.36, -1.0, 1.4, 3.2], "r²SCAN+rVV10": [1.23, 1.84, -6.2, -2.9, -0.5], "optB88-vdW": [0.47, 1.36, -1.1, 1.3, 3.1], "RPBE": [0.66, 1.48, -2.4, 0.3, 2.2], "bonds_at_the_saddle": "C–C 1.91 Å", "log10_prefactor": 13.3}, {"step": "CCO* → CO* + C*", "times": "2", "rev-vdW-DF2": [-0.18, 0.66, 6.0, 7.2, 8.0], "r²SCAN+rVV10": [0.4, 1.04, 1.9, 3.8, 5.1], "optB88-vdW": [-0.12, 0.72, 5.4, 6.6, 7.5], "RPBE": [0.2, 0.88, 3.6, 5.2, 6.3], "bonds_at_the_saddle": "C–C 1.79 Å", "log10_prefactor": 12.9}, {"step": "CO2* → CO2(g)", "times": "10", "rev-vdW-DF2": [0.16, 0.16, 12.5, 12.6, 12.7], "r²SCAN+rVV10": [0.23, 0.23, 11.7, 12.0, 12.1], "optB88-vdW": [0.21, 0.21, 11.9, 12.1, 12.3], "RPBE": [-0.07, 0.0, 13.0, 13.1, 13.1], "log10_prefactor": 14.0}, {"step": "HCO* → CO* + H*", "times": "2", "rev-vdW-DF2": [-1.08, 0.18, 11.8, 12.1, 12.3], "r²SCAN+rVV10": [-1.0, 0.28, 10.7, 11.2, 11.5], "optB88-vdW": [-1.05, 0.18, 11.8, 12.0, 12.3], "RPBE": [-1.19, 0.15, 12.1, 12.3, 12.5], "bonds_at_the_saddle": "C–H 1.12 Å", "log10_prefactor": 13.6}, {"step": "2 H* → H2*, with no saddle by assumption", "times": "21", "values": "as above"}, {"step": "H2* → H2(g)", "times": "21", "values": "as above"}, {"step": "C2* + O* → CCO*", "times": "2", "rev-vdW-DF2": [-0.07, 1.82, -6.0, -2.6, -0.3], "r²SCAN+rVV10": [0.1, 2.09, -8.9, -5.0, -2.3], "optB88-vdW": [-0.12, 1.86, -6.3, -2.9, -0.5], "RPBE": [-0.59, 1.84, -6.2, -2.8, -0.4], "bonds_at_the_saddle": "C–O 1.77 Å", "log10_prefactor": 13.4}, {"step": "H2O* + O* → 2 OH*", "times": "20", "rev-vdW-DF2": [-0.37, 0.29, 10.0, 10.3, 10.6], "r²SCAN+rVV10": [-0.84, 0.11, 11.9, 11.9, 11.9], "optB88-vdW": [-0.37, 0.28, 10.1, 10.4, 10.6], "RPBE": [-0.16, 0.4, 8.8, 9.4, 9.7], "bonds_at_the_saddle": "O–H 1.42 Å, H–O 1.09 Å", "log10_prefactor": 12.9}, {"step": "OH* → H* + O*", "times": "40", "rev-vdW-DF2": [-0.31, 1.0, 4.2, 5.7, 6.8], "r²SCAN+rVV10": [-0.12, 1.14, 2.7, 4.5, 5.8], "optB88-vdW": [-0.29, 1.06, 3.6, 5.2, 6.4], "RPBE": [-0.24, 1.03, 3.9, 5.5, 6.6], "bonds_at_the_saddle": "O–H 1.31 Å", "log10_prefactor": 14.6}, {"step": "CH* + O* → HCO*", "times": "2", "rev-vdW-DF2": [0.82, 1.47, -2.3, 0.4, 2.4], "r²SCAN+rVV10": [0.61, 1.36, -1.2, 1.3, 3.1], "optB88-vdW": [0.83, 1.5, -2.7, 0.1, 2.1], "RPBE": [0.67, 1.46, -2.2, 0.5, 2.4], "bonds_at_the_saddle": "C–O 1.78 Å", "log10_prefactor": 13.3}, {"step": "C* + O* → CO*", "times": "6", "rev-vdW-DF2": [-0.54, 1.74, -5.0, -1.8, 0.5], "r²SCAN+rVV10": [-0.79, 1.6, -3.5, -0.6, 1.5], "optB88-vdW": [-0.55, 1.76, -5.2, -1.9, 0.4], "RPBE": [-0.97, 1.66, -4.1, -1.0, 1.1], "bonds_at_the_saddle": "C–O 1.80 Å", "log10_prefactor": 13.5}, {"step": "CO* + O* → CO2*", "times": "10", "rev-vdW-DF2": [1.2, 1.43, -2.2, 0.5, 2.4], "r²SCAN+rVV10": [1.07, 1.16, 0.7, 2.8, 4.4], "optB88-vdW": [1.15, 1.41, -2.0, 0.6, 2.5], "RPBE": [0.49, 1.3, -0.8, 1.6, 3.3], "bonds_at_the_saddle": "O–C 1.59 Å", "log10_prefactor": 13.0}]}]}, "competing_reactions": {"fastest_steps_of_each_reactant_and_ligand": {"CoCp2*": [{"step": "CoCp2* → Co(cyclo[CCHCHCHCH])(Cp)* + H*", "values": "as above"}, {"step": "CoCp2* → CoCp2(g)", "rev-vdW-DF2": [1.39, 1.39, 3.7, 6.0, 7.7], "r²SCAN+rVV10": [1.31, 1.31, 4.5, 6.7, 8.3], "optB88-vdW": [1.42, 1.42, 3.4, 5.8, 7.4], "RPBE": [0.11, 0.11, 13.0, 13.1, 13.1], "log10_prefactor": 18.3}, {"step": "CoCp2* → Co(Cp)* + (Cp)*", "rev-vdW-DF2": [-1.57, 1.0, 3.2, 4.7, 5.8], "r²SCAN+rVV10": [-1.7, 0.91, 4.0, 5.4, 6.5], "optB88-vdW": [-1.46, 1.12, 1.8, 3.6, 4.9], "RPBE": [-0.71, 1.58, -3.0, -0.4, 1.5], "bonds_at_the_saddle": "Co–C 2.00 Å", "log10_prefactor": 13.5}], "H2O*": [{"step": "H2O* → H2O(g)", "rev-vdW-DF2": [0.44, 0.44, 10.8, 11.4, 11.8], "r²SCAN+rVV10": [0.55, 0.55, 9.6, 10.4, 11.0], "optB88-vdW": [0.45, 0.45, 10.7, 11.3, 11.7], "RPBE": [0.05, 0.05, 13.0, 13.1, 13.1], "log10_prefactor": 15.3}, {"step": "H2O* + O* → 2 OH*", "values": "as above"}, {"step": "H2O* → OH* + H*", "rev-vdW-DF2": [-0.68, 0.9, 4.8, 6.1, 7.0], "r²SCAN+rVV10": [-0.96, 0.87, 5.1, 6.3, 7.2], "optB88-vdW": [-0.66, 0.94, 4.3, 5.7, 6.7], "RPBE": [-0.4, 1.08, 2.8, 4.5, 5.6], "bonds_at_the_saddle": "O–H 1.33 Å", "log10_prefactor": 14.0}], "(Cp)*": [{"step": "(Cp)* → CHCHCHCHCH*", "values": "as above"}, {"step": "(Cp)* → cyclo[CCHCHCHCH]* + H*", "rev-vdW-DF2": [0.62, 1.12, 3.0, 4.9, 6.2], "r²SCAN+rVV10": [0.69, 1.36, 0.4, 2.7, 4.4], "optB88-vdW": [0.66, 1.16, 2.5, 4.5, 5.8], "RPBE": [0.69, 1.21, 2.0, 4.0, 5.5], "bonds_at_the_saddle": "C–H 1.81 Å", "log10_prefactor": 14.7}]}, "the_precursor_alone": {"about": "One dose and purge of the precursor on the clean face at 400 °C, in rev-vdW-DF2's simulation.", "gases_given_off_less_taken_up_per_nm2": {"H2(g)": 6.7, "CoCp2(g)": -1.6, "C2H2(g)": 0.017}, "left_on_each_nm2": {"C*": 4.5, "CCHCC*": 3.0}, "one_of_its_routes": "CoCp2(g) → Co(s) + 2 CCHCC* + 4 H2(g) + 2 C*", "steps": [{"step": "CoCp2(g) → CoCp2*", "values": "as above"}, {"step": "CoCp2* → Co(cyclo[CCHCHCHCH])(Cp)* + H*", "values": "as above"}, {"step": "Co(cyclo[CCHCHCHCH])(Cp)* → Co(Cp)* + cyclo[CCHCHCHCH]*", "values": "as above"}, {"step": "Co(Cp)* → Co* + (Cp)*", "values": "as above"}, {"step": "(Cp)* → CHCHCHCHCH*", "values": "as above"}, {"step": "cyclo[CCHCHCHCH]* → CHCHCHCHC*", "values": "as above"}, {"step": "CHCHCHCHCH* → CHCHCHCHC* + H*", "values": "as above"}, {"step": "CHCHCHCHC* → CCHCHCHC* + H*", "times": "2", "values": "as above"}, {"step": "CCHCHCHC* → CCHCCHC* + H*", "times": "2", "values": "as above"}, {"step": "CCHCCHC* → CCHC* + CHC*", "times": "2", "values": "as above"}, {"step": "CCHC* → CHC* + C*", "times": "2", "values": "as above"}, {"step": "CHC* → C2* + H*", "times": "2", "values": "as above"}, {"step": "CHC* + C2* → CCHCC*", "times": "2", "values": "as above"}, {"step": "2 H* → H2*, with no saddle by assumption", "times": "4", "values": "as above"}, {"step": "H2* → H2(g)", "times": "4", "values": "as above"}, {"step": "Co* → Co(s)", "values": "as above"}]}, "by_thermodynamics": {"about": "Each reactant's most favourable overall reaction by itself or with the film, whatever its rate, among the calculated solids and this network's gases, by rev-vdW-DF2's free energy at 300 °C.", "CoCp2": {"reaction": "CoCp2(g) → Co(s) + 15/2 C(s) + 5/2 CH4(g)", "electronic energy, and free energy at 200, 300 and 400 °C with each gas at 1 bar, in eV": {"rev-vdW-DF2": [-4.98, -5.65, -5.78, -5.89], "r²SCAN+rVV10": [-5.1, -5.76, -5.89, -6.0], "optB88-vdW": [-5.12, -5.78, -5.91, -6.03], "RPBE": [-3.95, -4.61, -4.74, -4.86]}, "agreement": "The functionals agree on the sign at 300 °C, where they differ by up to 1.17 eV, or 21% of its mean size."}, "H2O": "none"}, "decomposition_in_the_gas": {"method": "Single points in Gaussian bases in our DFT code, on PBE0-D3(BJ) structures, for the single steps that a search with the learned potential OrbMol-v2 found likeliest. Saddles have transition-state theory's rates, and bonds that break without one a ceiling, from rejoining at every collision. The rates are for 10 Pa of the vapour in 100 Pa of N2, and are forward ones alone, so less is lost where the products rejoin. Surfaces, chains and routes of several steps aren't counted, and can be far faster. Against 5 measured rates of silanes' and aluminium alkyls' eliminations at high pressure, the rates were off by a mean factor of 18.1 in ωB97M-V, 19.8 in PBE0-D3(BJ) and 86.0 in r²SCAN-D4. As free-energy barriers, in ωB97M-V, 8 differences between them of over 0.2 eV (0.68 on average) were 29% off, and 100% had the right sign. So ωB97M-V missed our pass mark (tenfold, with differences under 50% off and 85% right in sign). No transition metal's rate was checked, nor the slowing at low pressure. These rates aren't in the simulation.", "CoCp2": {"fastest_at_400_°C": "CoCp2 → CoCp + Cp", "doubts": ["Some of these results are doubtful; see the notes after them."], "log10 of a ceiling on the calculated channels' forward rate per second at 200, 300 and 400 °C": {"ωB97M-V": [-18.3, -11.6, -6.9], "PBE0-D3(BJ)": [-18.1, -11.4, -6.7], "r²SCAN-D4": [-22.8, -15.3, -10.0], "ωB97M(2)": [-30.3, -21.5, -15.3], "CCSD(T)": [-26.1, -18.1, -12.4]}, "notes_on_the_results": {"doubts": ["ωB97M-V's energy of CoCp2 → CoCp + Cp is 71 kJ/mol below CCSD(T)'s 435 (both electronic), so the main value is unsure.", "The energy of CoCp2 → CoCp + Cp by ωB97M(2) lies 68 kJ/mol outside the other functionals' 361 to 404 (all electronic). Either side may be wrong."]}}, "H2O": {"fastest_at_400_°C": "H2O → OH + H", "log10 of a ceiling on the calculated channels' forward rate per second at 200, 300 and 400 °C": {"ωB97M-V": [-45.4, -36.0, -29.4], "PBE0-D3(BJ)": [-44.1, -35.0, -28.5], "r²SCAN-D4": [-44.1, -34.9, -28.5], "ωB97M(2)": [-45.7, -36.3, -29.6], "CCSD(T)": [-45.7, -36.3, -29.6]}}}}, "simulated_growth": {"about": "Simulated every 25 °C. Growth is the metal's atoms a nm² in the last cycle, and counts from 0.15. It's unlimited, as in chemical vapour deposition, if it's over 30 or if a dose of the precursor by itself still deposits over a quarter as much after 200 to 1,900 s of it, on the shared steps, which lack any traps or routes that this cycle's add. That deposit may then still be changing, by tenfold or more. What one reactant deposits otherwise is named at about that share, and etching is a net loss of the metal. Such rates assume an endless supply of gas. Self-limited growth needn't be saturated, since the cycle may clear the residues that stop a reactant by itself. A window is where growth is self-limited, the metal's share of the deposit is within 9 at.% of the film's, the precursor doesn't go on depositing with its residues, and no foreign solid is named. One is named only if it's favoured at the end of every dose (in unlimited growth, of the precursor's), among the elements and the incomplete set of compounds, nearly all binary, that were calculated. The face also has to hold over one atom a nm² of each of its foreign elements, even if only in whole ligands, so a solid may be favoured within a window too. Of several, the one that gains most for each of its atoms is named, though another may be more stable. Where the cycles swing, and no solid passes that test in all of them, one that passes it in over half of them is named. All four functionals put every checked deposition from a halide, a carbonyl or RuO4 too far uphill, by about half of its enthalpy's mean size, so a lack of growth, or etching, may be false even where they agree.", "doubt": "With no Hubbard U, rev-vdW-DF2 forms CoO from its elements with a static energy of -1.58 eV, 32% less in size than r²SCAN+rVV10's -2.33, so it may miss an oxide. The precursor's carbon has no sink in the model's main runs, so any that stays shuts the face, and limits the growth by assumption. A lack of deposition by the precursor alone, or a window's upper end, is therefore no sign that it's stable. In the other limit, if its carbon can also become graphite with no barrier, which may be too easy, the precursor alone first goes on depositing at 200 °C in rev-vdW-DF2. Only bare C atoms and chains become graphite, so any other fragments can jam the face, and delay that by over 100 K. Whether rev-vdW-DF2 has a window rests on which adsorbates are assumed to crowd each other.", "rev-vdW-DF2": {"outcomes": {"50 to 200 °C": "no growth of Co, with solid C favoured", "225 °C": "self-limited growth, with solid C favoured", "250 °C": "self-limited growth, with solid Co3O4 favoured", "275 to 650 °C": "self-limited growth"}, "°C": [100, 150, 200, 250, 300, 350, 400], "Co in a cycle": [0, 0, 0.032, 1.6, 1.8, 2.0, 2.0], "Co from the precursor alone, with no sink for its carbon": [0.0098, 0, 0, 0, 0, 0, 0], "Co from the precursor alone, if its residues can form solids, and its carbon graphite, with no barrier": [0.0098, 0, 0.82, 2.5, 12, 330, 4500], "C left in broken ligands by its first dose": [10, 15, 16, 16, 16, 16, 16], "at_200_°C_where_the_cycles_give_no_growth": {"left_on_each_nm2": {"O*": 9.9, "CCHCC*": 3.0, "CHCCHC*": 0.88, "C*": 0.86}, "most_limiting_step": "CH* + O* → HCO*, in the dose and purge of H2O. Its barrier on the bare face is 1.47 eV. Made ten times faster both ways, it raises the growth a few cycles later from 0.032 to 0.19, the most of 23 tried that pile up no residue. Over the last 20 of 200 more cycles the mean growth is 0.19 with that haste, and 0.032 without."}}, "r²SCAN+rVV10": {"outcomes": {"50 to 250 °C": "no growth of Co, with solid C favoured", "275 to 300 °C": "self-limited growth, with solid C favoured", "325 to 350 °C": "self-limited growth, with solid Co3O4 favoured", "375 to 650 °C": "self-limited growth"}, "°C": [100, 150, 200, 250, 300, 350, 400], "Co in a cycle": [0, 0, 0, 0.058, 1.3, 1.7, 1.8], "Co from the precursor alone, with no sink for its carbon": [0, 0.0078, 0, 0, 0, 0, 0], "Co from the precursor alone, if its residues can form solids, and its carbon graphite, with no barrier": [0, 0.0078, 0, 0.51, 3.3, 38, 400], "C left in broken ligands by its first dose": [9.5, 11, 16, 16, 16, 17, 17], "at_250_°C_where_the_cycles_give_no_growth": {"left_on_each_nm2": {"O*": 7.0, "CCHCC*": 3.9, "C2*": 0.19, "C*": 0.073}, "most_limiting_step": "C2* + O* → CCO*, in the dose and purge of H2O. Its barrier on the bare face is 2.09 eV. Made ten times faster both ways, it raises the growth a few cycles later from 0.058 to 0.21, the most of 22 tried that pile up no residue. Over the last 20 of 200 more cycles the mean growth is 0.21 with that haste, and 0.058 without."}}, "optB88-vdW": {"outcomes": {"50 to 225 °C": "no growth of Co, with solid C favoured", "250 °C": "self-limited growth, with solid C favoured", "275 to 300 °C": "self-limited growth, with solid Co3O4 favoured", "325 to 650 °C": "self-limited growth"}, "°C": [100, 150, 200, 250, 300, 350, 400], "Co in a cycle": [0, 0, 0.0057, 0.63, 1.8, 2.1, 2.1], "Co from the precursor alone, with no sink for its carbon": [0, 0, 0, 0, 0, 0, 0], "Co from the precursor alone, if its residues can form solids, and its carbon graphite, with no barrier": [0, 0, 0, 1.4, 4.7, 63, 670], "C left in broken ligands by its first dose": [11, 16, 16, 16, 16, 16, 16], "at_225_°C_where_the_cycles_give_no_growth": {"left_on_each_nm2": {"O*": 9.1, "CCHCC*": 2.0, "C*": 1.5, "CCHCHCHC*": 1.0}, "most_limiting_step": "OH* → H* + O*, in the dose and purge of H2O. Its barrier on the bare face is 1.06 eV. Made ten times faster both ways, it raises the growth a few cycles later from 0.097 to 0.22, the most of 27 tried that pile up no residue. Over the last 20 of 200 more cycles the mean growth is 0.22 with that haste, and 0.097 without."}}, "RPBE": {"outcomes": {"50 to 300 °C": "no growth of Co", "325 to 500 °C": "no growth of Co, with solid Co3O4 favoured", "525 to 650 °C": "no growth of Co"}, "°C": [100, 150, 200, 250, 300, 350, 400], "Co in a cycle": [0, 0, 0, 0, 0, 0, 0], "Co from the precursor alone, with no sink for its carbon": [0, 0, 0, 0, 0, 0, 0], "Co from the precursor alone, if its residues can form solids, and its carbon graphite, with no barrier": [0, 0, 0, 0, 0, 0, 0], "C left in broken ligands by its first dose": [0, 0, 0, 0, 0, 0, 0], "at_400_°C_where_the_cycles_give_no_growth": {"left_on_each_nm2": {"O*": 9.4}, "most_limiting_step": "CoCp2* → Co(cyclo[CCHCHCHCH])(Cp)* + H*, in the dose and purge of CoCp2. Its barrier on the bare face is 0.69 eV. Made ten times faster both ways, it raises the growth a few cycles later from 0.00017 to 0.0017, the most of 28 tried that pile up no residue. Over the last 20 of 200 more cycles the mean growth is 0.0017 with that haste, and 0.00017 without."}}, "rev-vdW-DF2, if every adsorbate crowds every other": {"50 to 275 °C": "no growth of Co, with solid C favoured", "300 °C": "no growth of Co, with solid Co3O4 favoured", "325 to 625 °C": "no growth of Co, with solid C favoured", "650 °C": "no growth of Co, with solid Co3O4 favoured"}}, "one_simulated_cycle": {"about": "Cycle 3 of rev-vdW-DF2's simulation at 350 °C, on each nm². Only the largest amounts are given.", "doses": [{"dose": "CoCp2", "gases_given_off_less_taken_up": {"H2(g)": 7.9, "CO2(g)": 2.3, "CoCp2(g)": -2.0, "CO(g)": 1.9, "H2O(g)": 0.81}, "left_after_its_purge": {"O*": 4.7, "C*": 4.1, "CCHCC*": 3.1}}, {"dose": "H2O", "gases_given_off_less_taken_up": {"H2(g)": 41, "H2O(g)": -40, "CO2(g)": 16, "CO(g)": 0.46}, "left_after_its_purge": {"O*": 12}}]}, "simulated_window_up_to_400_°C": {"rev-vdW-DF2": "275 to 400 °C", "r²SCAN+rVV10": "375 to 400 °C", "optB88-vdW": "325 to 400 °C", "RPBE": "none", "agreement": "The functionals disagree on whether there is one.", "rev-vdW-DF2, if every adsorbate crowds every other": "none", "what the precursor's own deposition leaves of each window if its carbon can also become graphite with no barrier": {"rev-vdW-DF2": "none", "r²SCAN+rVV10": "none", "optB88-vdW": "none"}, "caveat": "Within rev-vdW-DF2's window, a long dose of the precursor by itself favours solid C. It might go on decomposing on that solid, which the model can't show, so a real window may end far lower.", "solids_within_a_cycle": "At 350 °C rev-vdW-DF2 favours solid C after CoCp2, by 0.90 eV an atom; and Co3O4 after H2O, by 0.29 eV an atom. The model keeps such atoms on top, for another dose to remove, so a real film may be less pure, or that solid.", "self-limited growth, without the window's other conditions": {"rev-vdW-DF2": "225 to 400 °C", "r²SCAN+rVV10": "275 to 400 °C", "optB88-vdW": "250 to 400 °C", "RPBE": "none"}}}